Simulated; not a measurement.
{"formula": "La3MgPd12", "space_group": "P4/mmm", "property": "electric field gradients and quadrupole couplings", "method": {"name": "r²SCAN", "program": "dft", "known_error": "In our tests on 74 crystals, 83 quadrupole couplings of various elements lay typically 10% from the measured ones, and within 25% four times in five, though small ones can be far off."}, "caution": "Some of these results are doubtful; see the notes after them.", "structure": {"cell": {"a": 4.178, "c": 16.264}, "sites": [["La", "1a", 0, 0, 0], ["La", "2g", 0, 0, 0.2618], ["Mg", "1b", 0, 0, 0.5], ["Pd", "1c", 0.5, 0.5, 0], ["Pd", "1d", 0.5, 0.5, 0.5], ["Pd", "2h", 0.5, 0.5, 0.2576], ["Pd", "4i", 0, 0.5, 0.1291], ["Pd", "4i", 0, 0.5, 0.3887]], "relaxed_in": "r²SCAN", "starting_structure": "a calculated one from the Alexandria database"}, "values": {"sites": null}, "ground_state": {"method": "r²SCAN", "program": "dft", "energy_above_hull_meV_per_atom": 15, "magnetic_order": "none"}, "notes_on_the_results": {"notes": ["The gradients are for atoms at rest. Vzz is the tensor's principal value of largest size, in 10²¹ V/m², and η its asymmetry. C_Q is the size of eQVzz/h, for ¹³⁹La, which has spin 7/2 and Q = +206 mb (Stone, IAEA, INDC(NDS)-0833, 2021). A site's number counts its element's sites in the structure's order. None is given as a value, since a gradient at La didn't settle.", "The gradient at La1 didn't settle, since its Vzz of about −0.03 changes by 0.08 on a coarser mesh of k-points.", "At La2, Vzz = −1.12 along c and η = 0, so ¹³⁹La has C_Q = 5.57 MHz and its highest NQR line at 1.19 MHz. A coarser mesh of k-points changes it by 21%.", "Vzz at other sites: Mg −0.17, Pd1 −12.9, Pd2 −3.12, Pd3 −13.9, Pd4 −12.6, Pd5 −9.74.", "At another element's site that isn't called unsure, a coarser mesh of k-points may change the gradient by up to a quarter, or by 0.04 × 10²¹ V/m² where it is small."]}, "run_times": {"this_property": ["r²SCAN single point with electric field gradients (16 atoms, 676 k-points): 14 s on 16 vCPUs (AMD EPYC).", "r²SCAN single point with electric field gradients (16 atoms, 288 k-points): 65 s on 4 vCPUs (Intel Xeon).", "Together these used 8.1 vCPU-minutes."]}}